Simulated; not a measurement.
{"formula": "Ca3CuZn3", "space_group": "C2/m", "property": "Bader charges", "method": {"name": "r²SCAN, with Bader's analysis of the density", "program": "our DFT code", "known_error": "In our tests on over 100 crystals, our DFT code's and VASP's mean charges of an element differed by 0.01 e in the median, and by about 0.3 e at most, in perchlorates, where our DFT code's match a calculation with all the electrons."}, "notes": ["Sites are numbered by element in the order of the structure's list, and are given only where an element's atoms differ by 0.05 e or more.", "A Bader charge is not an oxidation state: in a salt it's usually smaller, and in an alloy it also counts how the atoms share the space.", "Our own script averages the atoms' charges, and gives any maximum of the density on a bond between two like atoms of a non-metal or metalloid to those atoms.", "Electrons between the atoms, as in an electride, count as an atom's unless the density has a maximum there."], "values": {"mean_charges_e": {"Ca": 1.32, "Cu": -0.84, "Zn": -1.04}, "charges_of_unlike_sites_e": {"Zn1": -0.55, "Zn2": -1.34, "Zn3": -1.23}, "mean_basin_volumes_Å3": {"Ca": 16.1, "Cu": 22.7, "Zn": 30.5}}, "structure": {"cell": {"a": 10.589, "b": 4.394, "c": 14.899, "beta": 110.2}, "sites": [["Ca", "4i", 0.0372, 0, 0.3884], ["Ca", "4i", 0.1064, 0, 0.921], ["Ca", "4i", 0.26, 0, 0.238], ["Cu", "4i", 0.2548, 0, 0.5988], ["Zn", "4i", 0.357, 0, 0.4614], ["Zn", "4i", 0.4026, 0, 0.9204], ["Zn", "4i", 0.4377, 0, 0.7592]], "relaxed_in": "r²SCAN", "starting_structure": "a calculated one from the Alexandria database"}, "ground_state": {"method": "r²SCAN", "program": "our DFT code", "energy_above_hull_meV_per_atom": 11, "magnetic_order": "none"}, "run_times": {"this_property": ["Our DFT code, r²SCAN single point with Bader charges (14 atoms, 288 k-points): 24 s on 16 vCPUs (AMD EPYC)."]}}